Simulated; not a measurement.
{"material": "amorphous B₅₄Mg₃₄Si₁₂ oxide", "family": "silicate glasses and oxynitrides", "design": {"base": "B", "second": "Mg", "second_percent": 34, "third": "Si", "third_percent": 12, "fourth": null, "fourth_percent": 0, "nitrogen": 0}, "nominal_atomic_percent": {"B": 22.59, "Mg": 14.23, "O": 58.16, "Si": 5.02}, "method": "One cell of this glass, which learned potentials quenched from the melt and DFT then relaxed. One cell's values scatter about the glass's. Springs kept the hot anions from pairing. So fast a quench leaves more disorder than a real glass has, and the composition may really crystallise or unmix. VASP then calculated the cells in r²SCAN+rVV10 at one k-point, without spin. A cell counts as relaxed if no force is over 0.15 eV/Å. A learned potential proposes how the ions follow a strain or a field, and directions in which it slides are pinned. That can leave one cell's modulus a fifth too high. The moduli are Voigt's averages, an upper bound. Neighbours are counted within 1.32 times the cation's usual distance to its three nearest anions, and their means are over the cations. The mean bond length averages each kind of bond's median. The formation energy is from the elements' crystals and molecules, whose runs had their own cutoff and k-meshes, with no correction. The electrons' responses are plain r²SCAN's. The spectrum is of independent electrons on a finer mesh, with the empty bands raised by HSE06's shift. Tauc's line is fitted where α is 30,000 to 200,000 per cm, and no gap is given where it ends well below the cells' lowest transitions. The index is at 633 nm, from ε∞ in a finite field, with that spectrum's dispersion.", "check_against_measurements": {"summary": "Against measurements on dense films and bulk glasses of oxides and oxynitrides, this method's mean error, and its root-mean-square error in a change, were: density 1% low and 5% (45 cases); Young's modulus 18% low and 21% (29 cases); index 1% high and 3% (34 cases); dielectric constant κ 3% low and 37% (76 cases); Tauc gap 13% low and 23% (31 cases, and 1 with no value). Over amorphous materials of all sorts, they were 1% high and 2% for 50 bond lengths, and 1% high and 13% for 53 coordination numbers. No formation energy or thermal conductivity was compared.", "properties": {"density": {"bar": "met", "least_change_taken_as_resolved": "12%"}, "Young's modulus": {"bar": "missed, with an error in a change of 21% (23% among films), against a bar of 11% and 64% for predicting no change", "least_change_taken_as_resolved": "26%"}, "refractive index": {"bar": "missed, with an error in a change of 4.1% among films, against a bar of 3.5% and 19% for predicting no change", "least_change_taken_as_resolved": "7%"}, "dielectric constant κ": {"bar": "missed, with an error in a change of 37% (45% among films), against a bar of 15% and 90% for predicting no change", "least_change_taken_as_resolved": "57%"}, "Tauc gap": {"bar": "missed, with an error in a change of 23%, against a bar of 9% and 39% for predicting no change", "least_change_taken_as_resolved": "26%"}, "mean bond length": {"bar": "missed, with an error in a change of 2.7% among films, against a bar of 2% and 22% for predicting no change", "least_change_taken_as_resolved": "4%"}, "mean coordination number": {"bar": "missed, with an error in a change of 13% (15% among films), against a bar of 10% and 69% for predicting no change", "least_change_taken_as_resolved": "17%"}}}, "atoms_in_the_cell": {"B": 22, "Mg": 14, "O": 57, "Si": 5}, "density_g_per_cm3": 2.52, "youngs_modulus_gpa": 80.133, "mean_coordination": 4.0, "mean_bond_length_angstrom": 1.709, "formation_energy_ev_per_atom": -2.744, "static_dielectric_constant": 5.996, "refractive_index": 1.569, "tauc_gap_ev": 6.88, "bulk_modulus_gpa": 49.355, "shear_modulus_gpa": 32.59, "electronic_dielectric_constant": 2.433, "hse06_gap_between_levels_at_gamma_ev": 6.35, "failures": [], "structure_from_the_learned_potential": {"cubic_cell_side_angstrom": 10.367, "positions_angstrom": {"B": [[6.098, 4.129, 2.454], [4.464, 3.472, 9.449], [1.849, 9.623, 1.488], [8.245, 5.904, 5.204], [2.554, 5.45, 6.671], [6.489, 1.652, 1.412], [10.212, 7.237, 8.265], [7.16, 1.351, 6.067], [6.446, 3.859, 8.198], [4.736, 7.376, 8.811], [2.017, 0.25, 5.633], [2.125, 3.343, 10.254], [2.831, 0.837, 3.235], [7.495, 7.994, 1.873], [0.945, 4.882, 8.536], [3.176, 7.004, 4.817], [1.308, 4.985, 1.504], [5.188, 7.887, 0.828], [3.414, 9.516, 8.663], [10.335, 3.428, 4.067], [4.379, 3.675, 6.968], [9.287, 7.83, 6.078]], "Mg": [[6.492, 5.996, 10.014], [3.37, 3.636, 2.19], [0.431, 5.726, 5.439], [8.135, 1.701, 3.323], [9.794, 7.057, 0.303], [8.861, 4.42, 1.717], [5.822, 6.639, 3.448], [5.085, 2.575, 4.303], [9.224, 3.293, 6.758], [8.645, 0.938, 0.091], [5.521, 6.067, 6.362], [8.66, 9.774, 8.077], [8.711, 8.778, 3.719], [4.371, 1.194, 7.081]], "O": [[6.648, 7.545, 0.86], [7.767, 3.544, 8.24], [2.14, 9.879, 8.966], [3.091, 0.004, 6.341], [1.796, 2.042, 9.795], [10.224, 7.198, 6.87], [8.951, 4.932, 5.783], [3.808, 5.049, 6.916], [9.147, 7.079, 4.843], [6.956, 8.234, 3.098], [2.5, 5.683, 1.827], [6.911, 1.878, 4.827], [5.77, 6.829, 8.137], [6.283, 0.99, 6.958], [4.067, 2.972, 8.241], [4.49, 6.911, 4.911], [5.868, 4.058, 7.012], [8.846, 8.091, 1.726], [4.122, 2.832, 5.924], [1.396, 4.901, 7.116], [10.314, 2.51, 5.203], [4.475, 0.092, 8.797], [8.797, 2.948, 0.273], [5.769, 4.072, 9.424], [8.602, 1.26, 6.481], [0.873, 10.315, 0.819], [9.505, 8.132, 8.962], [1.908, 4.454, 9.429], [3.648, 1.906, 3.119], [5.059, 9.261, 0.543], [4.972, 4.386, 3.177], [1.99, 0.614, 4.291], [4.476, 7.448, 2.056], [6.947, 6.013, 5.001], [0.515, 6.261, 8.949], [0.85, 4.42, 4.07], [0.697, 0.16, 6.169], [2.307, 6.489, 5.786], [7.23, 10.216, 9.426], [8.39, 5.448, 10.029], [9.285, 0.255, 4.066], [2.787, 10.241, 2.236], [8.594, 8.912, 6.271], [3.707, 3.443, 0.189], [7.53, 0.837, 1.701], [5.645, 1.451, 0.37], [3.764, 8.227, 8.328], [1.577, 3.622, 1.277], [10.109, 3.993, 8.453], [4.673, 6.98, 10.147], [0.107, 5.552, 1.419], [1.907, 8.241, 1.311], [6.367, 2.742, 2.284], [2.469, 7.496, 3.745], [6.96, 5.071, 2.067], [9.338, 3.213, 3.16], [9.992, 0.618, 9.067]], "Si": [[5.706, 10.366, 9.923], [9.866, 0.92, 5.402], [8.827, 4.009, 9.452], [2.86, 7.247, 2.192], [1.122, 0.595, 9.673]]}}, "structure_relaxed_by_dft": {"cubic_cell_side_angstrom": 10.242, "positions_angstrom": {"B": [[6.007, 4.139, 2.486], [4.41, 3.376, 9.384], [1.489, 9.606, 1.434], [8.17, 5.762, 5.111], [2.49, 5.301, 6.568], [6.425, 1.664, 1.399], [10.015, 7.217, 8.121], [7.283, 1.228, 5.894], [6.389, 3.756, 8.122], [4.54, 7.313, 8.663], [2.282, 0.022, 5.742], [2.063, 3.333, 10.13], [2.854, 0.803, 3.25], [7.336, 7.98, 1.848], [0.904, 4.868, 8.459], [3.116, 6.974, 4.803], [1.199, 4.99, 1.505], [5.019, 7.856, 0.862], [3.235, 9.463, 8.16], [0.178, 3.42, 3.982], [4.336, 3.476, 6.88], [9.183, 7.769, 5.885]], "Mg": [[6.327, 5.989, 9.842], [3.223, 3.685, 2.219], [0.455, 5.73, 5.295], [8.128, 1.722, 3.249], [9.545, 7.01, 0.25], [8.701, 4.398, 1.753], [5.736, 6.59, 3.426], [5.049, 2.488, 4.187], [9.333, 3.238, 6.719], [8.646, 0.691, 0.186], [5.413, 5.928, 6.291], [8.273, 9.754, 7.855], [8.578, 8.75, 3.672], [4.679, 1.029, 7.023]], "O": [[6.481, 7.485, 0.866], [7.69, 3.374, 8.167], [2.025, 9.777, 8.835], [3.185, 10.001, 6.725], [1.678, 2.052, 9.651], [10.083, 7.163, 6.723], [8.922, 4.799, 5.659], [3.727, 4.816, 6.71], [9.051, 6.954, 4.688], [6.823, 8.203, 3.093], [2.392, 5.687, 1.806], [6.834, 1.725, 4.716], [5.615, 6.717, 8.043], [6.596, 0.659, 6.87], [4.057, 2.82, 8.178], [4.43, 6.9, 4.883], [5.818, 3.924, 6.923], [8.682, 8.12, 1.661], [4.171, 2.546, 5.874], [1.305, 4.79, 7.004], [0.381, 2.443, 5.039], [4.456, 0.019, 8.667], [8.674, 2.852, 0.386], [5.695, 4.027, 9.336], [8.729, 1.358, 6.174], [0.503, 10.188, 0.644], [9.226, 8.08, 8.765], [1.922, 4.474, 9.303], [3.566, 1.922, 3.029], [4.894, 9.25, 0.72], [4.859, 4.357, 3.193], [2.794, 0.256, 4.511], [4.331, 7.39, 2.089], [6.867, 5.9, 4.98], [0.454, 6.254, 8.824], [1.039, 4.444, 3.942], [0.911, 0.058, 5.973], [2.281, 6.426, 5.781], [7.093, 10.0, 9.433], [8.197, 5.344, 9.928], [9.418, 0.29, 3.851], [2.211, 0.142, 2.247], [8.537, 8.902, 5.973], [3.621, 3.39, 0.23], [7.413, 0.797, 1.726], [5.567, 1.499, 0.359], [3.591, 8.074, 8.071], [1.46, 3.629, 1.253], [9.987, 3.948, 8.454], [4.487, 7.002, 10.03], [0.003, 5.573, 1.43], [1.732, 8.239, 1.333], [6.333, 2.766, 2.285], [2.349, 7.476, 3.762], [6.871, 5.108, 2.175], [9.307, 3.245, 3.211], [9.744, 0.72, 8.733]], "Si": [[5.56, 10.235, 9.874], [10.019, 0.915, 5.198], [8.681, 3.884, 9.415], [2.712, 7.246, 2.19], [0.981, 0.629, 9.395]]}}, "run_times": ["melt and quench on the learned potential PET-MAD-S 1.6 (with VASP's single points, to correct its pressure), 6 runs (98 to 103 atoms): 4,554 to 5,441 s each on 4 vCPUs (AMD EPYC).", "r²SCAN+rVV10 relaxation in VASP, 6 runs (98 to 103 atoms): 169 to 595 s each on 16 vCPUs (AMD EPYC, Intel Xeon).", "r²SCAN response to a field in VASP, 4 runs (98 atoms): 343 to 894 s each on 16 vCPUs (AMD EPYC, Intel Xeon).", "r²SCAN+rVV10 force constants in VASP, 4 runs (98 atoms): 319 to 505 s each on 16 vCPUs (AMD EPYC, Intel Xeon).", "r²SCAN+rVV10 elastic constants in VASP, 5 runs (98 to 103 atoms): 552 to 757 s each on 16 vCPUs (AMD EPYC, Intel Xeon).", "HSE06 levels in VASP, 4 runs (98 atoms): 77 to 117 s each on 16 vCPUs (AMD EPYC, Intel Xeon).", "r²SCAN optical spectrum in VASP, 4 runs (98 atoms): 221 to 374 s each on 16 vCPUs (AMD EPYC, Intel Xeon).", "r²SCAN+rVV10 elastic constants in VASP, with no result: 684 s on 16 vCPUs (AMD EPYC)."]}